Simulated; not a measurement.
{"formula": "C20H18CdN8O10", "space_group": "P-1", "property": "electric field gradients and quadrupole couplings", "method": {"name": "r²SCAN+rVV10", "program": "dft", "known_error": "In our tests on 74 crystals, 83 quadrupole couplings of various elements lay typically 10% from the measured ones, and within 25% four times in five, though small ones can be far off."}, "notes": ["The gradients are for atoms at rest. Vzz is the tensor's principal value of largest size. A coupling is the size of eQVzz/h, for the isotope's tabulated quadrupole moment Q (Stone, IAEA, INDC(NDS)-0833, 2021). A site's number counts its element's sites in the structure's order.", "Our tests had no ²H, and no ¹⁴N in a molecule. Where water or a CH₃, NH₃ or NH₄ group turns, a measured coupling is an average, and can be far smaller."], "caution": "Some of these results are doubtful; see the notes after them.", "structure": {"cell": {"a": 6.928, "b": 8.047, "c": 11.098, "alpha": 82.52, "beta": 73.49, "gamma": 88.02}, "sites": [["Cd", "1a", 0, 0, 0], ["C", "2i", 0.1308, 0.6481, 0.5851], ["C", "2i", 0.1891, 0.1976, 0.5875], ["C", "2i", 0.2197, 0.8109, 0.7363], ["C", "2i", 0.2727, 0.7472, 0.621], ["C", "2i", 0.3265, 0.5596, 0.0824], ["C", "2i", 0.3315, 0.0878, 0.3896], ["C", "2i", 0.3588, 0.1785, 0.4838], ["C", "2i", 0.4019, 0.3829, 0.1022], ["C", "2i", 0.4246, 0.6534, 0.4265], ["C", "2i", 0.4564, 0.751, 0.5273], ["O", "2i", 0.0449, 0.3856, 0.357], ["O", "2i", 0.1577, 0.255, 0.9064], ["O", "2i", 0.2785, 0.9651, 0.0711], ["O", "2i", 0.4534, 0.3724, 0.672], ["O", "2i", 0.4922, 0.6715, 0.0175], ["N", "2i", 0.0465, 0.2126, 0.6707], ["N", "2i", 0.1689, 0.8596, 0.8342], ["N", "2i", 0.2314, 0.5952, 0.4697], ["N", "2i", 0.3139, 0.0116, 0.3117], ["H", "2i", 0.1653, 0.5251, 0.4205], ["H", "2i", 0.1787, 0.2764, 0.8157], ["H", "2i", 0.2189, 0.5663, 0.0261], ["H", "2i", 0.2721, 0.9628, 0.1604], ["H", "2i", 0.2891, 0.2717, 0.9189], ["H", "2i", 0.2541, 0.6051, 0.1728], ["H", "2i", 0.277, 0.2964, 0.1462], ["H", "2i", 0.3719, 0.8766, 0.039], ["H", "2i", 0.4961, 0.6234, 0.8377]], "relaxed_in": "r²SCAN+rVV10", "starting_structure": "a measured one from the Crystallography Open Database"}, "values": {"sites": {"Cd": {"Vzz_1e21_V_per_m2": 4.02, "asymmetry": 0.53}, "C1": {"Vzz_1e21_V_per_m2": 3.22, "asymmetry": 0.66}, "C2": {"Vzz_1e21_V_per_m2": -3.26, "asymmetry": 0.09}, "C3": {"Vzz_1e21_V_per_m2": -3.72, "asymmetry": 0.1}, "C4": {"Vzz_1e21_V_per_m2": 1.64, "asymmetry": 0.95}, "C5": {"Vzz_1e21_V_per_m2": 4.33, "asymmetry": 0.2}, "C6": {"Vzz_1e21_V_per_m2": -3.35, "asymmetry": 0.03}, "C7": {"Vzz_1e21_V_per_m2": -1.9, "asymmetry": 0.91}, "C8": {"Vzz_1e21_V_per_m2": 4.26, "asymmetry": 0.2}, "C9": {"Vzz_1e21_V_per_m2": 3.33, "asymmetry": 0.42}, "C10": {"Vzz_1e21_V_per_m2": 2.9, "asymmetry": 0.23}, "O1": {"Vzz_1e21_V_per_m2": -14.1, "asymmetry": 0.25, "isotope": "17O", "quadrupole_coupling_size_MHz": 8.74, "highest_NQR_line_MHz": 2.59}, "O2": {"Vzz_1e21_V_per_m2": -14.0, "asymmetry": 0.77, "isotope": "17O", "quadrupole_coupling_size_MHz": 8.67, "highest_NQR_line_MHz": 2.38}, "O3": {"Vzz_1e21_V_per_m2": -14.0, "asymmetry": 0.69, "isotope": "17O", "quadrupole_coupling_size_MHz": 8.65, "highest_NQR_line_MHz": 2.41}, "O4": {"Vzz_1e21_V_per_m2": -15.5, "asymmetry": 0.01, "isotope": "17O", "quadrupole_coupling_size_MHz": 9.58, "highest_NQR_line_MHz": 2.87}, "O5": {"Vzz_1e21_V_per_m2": -17.9, "asymmetry": 0.82, "isotope": "17O", "quadrupole_coupling_size_MHz": 11.1, "highest_NQR_line_MHz": 3.03}, "N1": {"Vzz_1e21_V_per_m2": -7.59, "asymmetry": 0.31, "Vzz_axis": "towards a neighbouring C", "isotope": "14N", "quadrupole_coupling_size_MHz": 3.75, "highest_NQR_line_MHz": 3.1}, "N2": {"Vzz_1e21_V_per_m2": -5.31, "asymmetry": 0.73, "Vzz_axis": "towards a neighbouring C", "isotope": "14N", "quadrupole_coupling_size_MHz": 2.63, "highest_NQR_line_MHz": 2.45}, "N3": {"Vzz_1e21_V_per_m2": -5.91, "asymmetry": 0.3, "Vzz_axis": "at 88° to the line to its nearest atom, an H", "isotope": "14N", "quadrupole_coupling_size_MHz": 2.92, "highest_NQR_line_MHz": 2.41}, "N4": {"Vzz_1e21_V_per_m2": -7.16, "asymmetry": 0.45, "Vzz_axis": "towards a neighbouring C", "isotope": "14N", "quadrupole_coupling_size_MHz": 3.54, "highest_NQR_line_MHz": 3.05}, "H1": {"Vzz_1e21_V_per_m2": 2.63, "asymmetry": 0.2, "isotope": "2H", "quadrupole_coupling_size_MHz": 0.181, "highest_NQR_line_MHz": 0.145}, "H2": {"Vzz_1e21_V_per_m2": 4.06, "asymmetry": 0.1, "isotope": "2H", "quadrupole_coupling_size_MHz": 0.281, "highest_NQR_line_MHz": 0.217}, "H3": {"Vzz_1e21_V_per_m2": 2.58, "asymmetry": 0.08, "isotope": "2H", "quadrupole_coupling_size_MHz": 0.179, "highest_NQR_line_MHz": 0.137}, "H4": {"Vzz_1e21_V_per_m2": 3.56, "asymmetry": 0.14, "isotope": "2H", "quadrupole_coupling_size_MHz": 0.246, "highest_NQR_line_MHz": 0.193}, "H5": {"Vzz_1e21_V_per_m2": 3.7, "asymmetry": 0.13, "isotope": "2H", "quadrupole_coupling_size_MHz": 0.256, "highest_NQR_line_MHz": 0.2}, "H6": {"Vzz_1e21_V_per_m2": 2.7, "asymmetry": 0.08, "isotope": "2H", "quadrupole_coupling_size_MHz": 0.186, "highest_NQR_line_MHz": 0.143}, "H7": {"Vzz_1e21_V_per_m2": 2.72, "asymmetry": 0.06, "isotope": "2H", "quadrupole_coupling_size_MHz": 0.188, "highest_NQR_line_MHz": 0.144}, "H8": {"Vzz_1e21_V_per_m2": 3.55, "asymmetry": 0.13, "isotope": "2H", "quadrupole_coupling_size_MHz": 0.245, "highest_NQR_line_MHz": 0.192}, "H9": {"Vzz_1e21_V_per_m2": 2.64, "asymmetry": 0.07, "isotope": "2H", "quadrupole_coupling_size_MHz": 0.182, "highest_NQR_line_MHz": 0.14}}}, "ground_state": {"method": "r²SCAN+rVV10", "program": "dft", "energy_above_hull_meV_per_atom": 275, "magnetic_order": "none"}, "notes_on_the_results": {"notes": ["By Löwdin's projections, N1's p orbital along the axis of Vzz holds 1.48 electrons, and the two across it 1.12 each on average; N3's p orbital along the axis of Vzz holds 1.55 electrons, and the two across it 1.25 each on average; N4's p orbital along the axis of Vzz holds 1.47 electrons, and the two across it 1.13 each on average. These counts move charge from anions to cations, so they compare only between sites with like neighbours, and to about 0.03 electron. In our tests such counts followed large changes of a gradient, but not always those of about 10%.", "Where the asymmetry is near 1, Vzz's sign and axis say little.", "The remaining notes are on the crystal's structure and ground state.", "Its volume ends 6% smaller than in the measured structure from which it began. The calculation leaves out thermal and zero-point expansion.", "In our tests on crystals of molecules, so narrow a gap in r²SCAN+rVV10 was typically 25 to 40% narrower than HSE06's, which may itself be too narrow."]}, "run_times": {"this_property": ["r²SCAN+rVV10 single point with electric field gradients (57 atoms, 72 k-points): 39 s on 16 vCPUs (Intel Xeon).", "r²SCAN+rVV10 single point (57 atoms, 72 k-points): 53 s on 16 vCPUs (Intel Xeon).", "Together these used 25 vCPU-minutes."]}}